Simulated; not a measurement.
{"formula": "KVOBr4", "space_group": "C2", "property": "spin–orbit splittings at the band edges", "method": {"name": "r²SCAN with spin–orbit coupling", "program": "dft", "known_error": "In our tests on 11 semiconductors with no atom heavier than tellurium, r²SCAN's split-off energies were typically 5% under the measured ones (in Carrier and Wei, arXiv:cond-mat/0403409), while its gaps are usually too narrow, and its spin splittings have had only one test against measurement (Sakano et al., arXiv:1205.3005)."}, "notes": ["The bands, and so the gap, were made self-consistent with spin–orbit coupling, with no atom moved.", "Coordinates of k are in the reciprocal axes of the conventional cell."], "caution": "The crystal's structure or ground state is in some doubt; see the notes after the results.", "structure": {"cell": {"a": 12.672, "b": 4.078, "c": 7.344, "beta": 107.56}, "sites": [["K", "2a", 0, 0, 0], ["V", "2b", 0, 0.4035, 0.5], ["O", "2b", 0, 0.0161, 0.5], ["Br", "4c", 0.139, 0.5045, 0.3399], ["Br", "4c", 0.1449, 0.5022, 0.8045]], "relaxed_in": "r²SCAN+rVV10", "starting_structure": "a calculated one from the Alexandria database"}, "values": {"r²SCAN_gap_without_the_coupling_eV": 0.98, "r²SCAN_gap_with_the_coupling_eV": 0.95, "valence_top_at": "near k = (0.71, 0.13, 0.02)", "conduction_bottom_at": "near k = (0.08, 0, 0.02)", "valence_spin_splitting_meV": 29, "conduction_spin_splitting_meV": 2, "conduction_spin_splitting_coefficient_α_eV_Å": "under 0.05"}, "ground_state": {"method": "r²SCAN+rVV10", "program": "dft", "energy_above_hull_meV_per_atom": 15, "magnetic_order": "none"}, "notes_on_the_results": {"notes": ["Without the coupling, neither edge is a threefold level that lies clear of the other bands, so no split-off energy is given.", "Spins at the valence edge: the band's two branches lie 29 meV apart. The edge is a valley away from the k-points at which time reversal makes them meet, so it has no linear coefficient. Of such points the band comes nearest to the edge at the zone-boundary point k = (1, 0, 0), 22 meV lower, near which its branches part by 2αk, with α of 0.24 eV Å along [3 0 −2] and next to nothing across it.", "Spins at the conduction edge: the band's two branches lie 2.3 meV apart. The edge lies 0.052 Å⁻¹ from Γ, where time reversal makes them meet, and under 1 meV lower than the band there. Near Γ they have no splitting that is linear in k, or one with a coefficient under 0.05 eV Å. The fit gives about 0.026, which is too small to be resolved here.", "The remaining notes are on the crystal's structure and ground state.", "At its size, the gap in r²SCAN+rVV10 is typically 20 to 40% too narrow, by our tests, and can be under half the real one."]}, "run_times": {"this_property": ["r²SCAN single point, 2 runs (7 atoms): 9 s (60 k-points) and 20 s (225 k-points) on 4 vCPUs (Intel Xeon).", "r²SCAN single point with band energies (7 atoms, 135 k-points, bands at 216 k-points): 12 s on 16 vCPUs (Intel Xeon).", "r²SCAN single point with band energies (7 atoms, 135 k-points, bands at 24 k-points): 13 s on 4 vCPUs (Intel Xeon).", "r²SCAN+SOC single point with band energies (7 atoms, 100 k-points, with a search for the band edges over many further k-points): 16 s on 16 vCPUs (AMD EPYC).", "Together these used 10 vCPU-minutes."]}}